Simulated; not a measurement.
{"formula": "SrAg2InSe4", "space_group": "I-42m", "property": "relaxed structure and formation energy", "method": {"name": "r²SCAN+rVV10", "program": "dft"}, "notes": ["A learned potential took the relaxation's first steps, and DFT finished it. No distortion of lower symmetry was looked for, except any that an order of spins or orbitals brings, so the crystal may be unstable against one.", "The hull is built from a list of measured and predicted phases of these elements, in the same method. Most of those were relaxed by a learned potential and then loosely by DFT, which in a few left the potential's cell as it was.", "In our tests the cohesive energies of 22 transition metals missed by 0.4 eV per atom on average, and a compound carries its elements' errors in proportion.", "The states at the Fermi level are averaged over about 0.1 eV.", "Our list of phases has no other structure of this formula, so none was compared."], "structure": {"cell": {"a": 7.242, "c": 7.791}, "sites": [["Ag", "4d", 0, 0.5, 0.25], ["Sr", "2a", 0, 0, 0], ["In", "2b", 0, 0, 0.5], ["Se", "8i", 0.2061, 0.2061, 0.3042]], "relaxed_in": "r²SCAN+rVV10", "before_relaxation": {"source": "a calculated one from the Alexandria database", "space_group": "I-42m", "cell": {"a": 7.332, "c": 7.979}, "sites": [["Ag", "4d", 0, 0.5, 0.25], ["Sr", "2a", 0, 0, 0], ["In", "2b", 0, 0, 0.5], ["Se", "8i", 0.2045, 0.2045, 0.3023]]}}, "values": {"formation_energy_eV_per_atom": -0.848, "energy_above_hull_meV_per_atom": 28, "cohesive_energy_eV_per_atom": 3.57, "band_gap_eV": 0.0, "states_at_fermi_level_per_eV_per_atom": 0.24, "unenhanced_sommerfeld_coefficient_mJ_per_K2_per_mol_of_atoms": 0.57, "density_g_per_cm3": 5.97, "volume_Å3_per_atom": 25.54, "magnetic_order": "none", "dimensions_of_bonding": 3, "is_polar": false, "nearest_neighbours_Å": {"In–Se": 2.6, "Ag–Se": 2.63, "Sr–Se": 3.17}, "neighbours": {"Ag": "4 Se at 2.63 Å [AgSe₄, with angles of 91 and 162°]", "Sr": "8 Se (4 at 3.17 and 4 at 3.37 Å) [distorted SrSe₈ triangular dodecahedron]", "In": "4 Se at 2.60 Å [InSe₄ tetrahedron]", "Se": "1 In at 2.60 Å, 2 Ag at 2.63 Å and 2 Sr at 3.17 and 3.37 Å"}, "shortest_distances_of_other_pairs_Å": {"Ag–Ag": 3.9, "Sr–In": 3.9}, "lowest_mixture_of_other_formulas": [{"formula": "SrIn2Se4", "space_group": "Fddd", "share_of_atoms": 0.438, "formation_energy_eV_per_atom": -1.206, "structure_is_from": "the Materials Project"}, {"formula": "Ag2Se", "space_group": "P2_12_12_1", "share_of_atoms": 0.312, "formation_energy_eV_per_atom": -0.125, "structure_is_from": "the Materials Project"}, {"formula": "AgSe2", "space_group": "Pa-3", "share_of_atoms": 0.125, "formation_energy_eV_per_atom": -0.088, "structure_is_by_analogy": true}, {"formula": "SrSe", "space_group": "Fm-3m", "share_of_atoms": 0.125, "formation_energy_eV_per_atom": -2.388, "structure_is_from": "the Materials Project"}], "energy_above_that_mixture_meV_per_atom": 28}, "notes_on_the_results": {"notes": ["Through its 4 Se, Ag shares edges with 4 Sr, and corners with 4 Ag (Ag–Se–Ag 153°) and 4 In. Through its 8 Se, Sr shares edges with 8 Ag and 2 In, and corners with 8 Sr and 4 In. Through its 4 Se, In shares edges with 2 Sr, and corners with 8 Ag and 4 Sr.", "The formation energy is relative to fcc Ag, fcc Sr (ferromagnetic in r²SCAN+rVV10, unlike the real metal; the moments lower that metal by about 8 meV per Sr atom), fcc In and trigonal Se.", "No lower state came from starting with parallel spins."], "on_the_method": {"known_error": "On compounds with a large volume per atom in our tests, it missed measured formation enthalpies by 0.06 eV per atom and volumes by 1.7% on average. Its competing phases and elements may have used any of our builds. Put on one zero, their energies agreed within 0.13 meV per atom in nine of ten, but about one magnetic run in fifty ended in another state."}}, "run_times": {"relaxation_and_ground_state": ["The learned potential PET-MAD, first guess at the structure, which DFT may not use (8 atoms): 10 s on 4 vCPUs (Intel Xeon).", "r²SCAN+rVV10 single point, 5 runs (8 atoms): from 11 s (192 k-points, light settings) to 27 s (192 k-points, spin-polarised, light settings) on 4 vCPUs (AMD EPYC), summing to 92 s.", "r²SCAN+rVV10 relaxation (8 atoms, 192 k-points, 6 steps): 10 s on 16 vCPUs (AMD EPYC).", "r²SCAN+rVV10 single point with band energies (8 atoms, 6×6×6 k-mesh, bands at 106 k-points): 13 s on 16 vCPUs (AMD EPYC).", "Together these used 13 vCPU-minutes."]}}